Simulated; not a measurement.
{"formula": "Cu15Ga4Si", "space_group": "P4/mmm", "property": "orbital make-up of the electronic states", "method": {"name": "r²SCAN, with Löwdin's projections of the states", "program": "our DFT code", "known_error": "In our tests on 61 crystals, our DFT code and VASP agreed within 0.05 eV on a centre and 1 point on a share nine times in ten, but another choice of orbitals often changes a share by 10 to 60% of itself, and typically moves a centre by 0.1 eV, or by 0.3 for an early metal's d and 0.7 for a metal's p."}, "notes": ["Our DFT code projects the states on free atoms' orbitals, made orthogonal by Löwdin's method, and our own script averages over energy, so counts and shares are approximate.", "A shell's centre is the mean energy of the middle 80% of its filled states, over all its element's atoms, and its marks are the means around their 10% and 90% points. Its count includes its share of the bonds, so a formally empty shell has one too.", "Energies are from the Fermi level, and states are counted down to −12 eV, or −17 for Ga 4s, Ga 4p and Si 3p. A shell may have gaps between its marks, so its centre is a mean and needn't be a level. Weight in a distant band can pull a mark far out, and the centre too.", "Densities of states are of both spins, and are converged to about 5%, except beside narrow peaks and in dips. Those at the Fermi level are averaged over about 0.1 eV, so beside a steep edge they take in its tail.", "The rest of the states lies in shells that aren't named, such as most elements' outer s, or in no orbital, as between the atoms. Most metals' empty p shells aren't projected on, so their neighbours' counts and shares take in part of that weight."], "structure": {"cell": {"a": 3.633, "c": 18.224}, "sites": [["Cu", "1a", 0, 0, 0], ["Cu", "2e", 0, 0.5, 0.5], ["Cu", "2g", 0, 0, 0.1971], ["Cu", "2g", 0, 0, 0.3992], ["Cu", "4i", 0, 0.5, 0.096], ["Cu", "4i", 0, 0.5, 0.2985], ["Ga", "2h", 0.5, 0.5, 0.198], ["Ga", "2h", 0.5, 0.5, 0.3993], ["Si", "1c", 0.5, 0.5, 0]], "relaxed_in": "r²SCAN", "starting_structure": "a calculated one from the Alexandria database"}, "values": {"filled_shells": {"Cu 3d": {"electrons_per_atom": 9.7, "centre_eV": -3.49, "lower_mark_eV": -4.9, "upper_mark_eV": -2.3}, "Ga 4s": {"electrons_per_atom": 1.3, "centre_eV": -7.26, "lower_mark_eV": -10.1, "upper_mark_eV": -1.8}, "Ga 4p": {"electrons_per_atom": 2.8, "centre_eV": -4.16, "lower_mark_eV": -7.8, "upper_mark_eV": -0.6}, "Si 3p": {"electrons_per_atom": 3.4, "centre_eV": -4.47, "lower_mark_eV": -7.7, "upper_mark_eV": -0.7}}, "states_at_the_fermi_level_per_eV_per_atom": 0.26, "mean_states_per_eV_per_atom_in_ranges_from_the_fermi_level": {"−1.5 to 0 eV": 0.35, "−0.3 to 0 eV": 0.26, "0 to 0.3 eV": 0.27, "0 to 1.5 eV": 0.24}, "shares_at_the_fermi_level_percent": {"Ga 4p": 35, "Cu 3d": 25, "Si 3p": 9, "Ga 4s": 5, "the rest": 25}, "states_at_the_fermi_level_per_eV_per_atom_of_its_element": {"Cu 3d": 0.089, "Ga 4s": 0.064, "Ga 4p": 0.46, "Si 3p": 0.46}}, "ground_state": {"method": "r²SCAN", "program": "our DFT code", "energy_above_hull_meV_per_atom": 16, "magnetic_order": "none"}, "notes_on_the_results": {"notes": ["Within 1.5 eV of the Fermi level the density of states, per eV and atom and averaged over about 0.1 eV, is highest (0.44) at −1.20 eV. Within 1.5 eV of the Fermi level it is lowest (0.21) at +1.10 eV."]}, "run_times": {"this_property": ["Our DFT code, r²SCAN single point with density of states (20 atoms, 300 k-points, 1,296-point k-mesh for the density of states): 1.9 min on 16 vCPUs (Intel Xeon)."]}}